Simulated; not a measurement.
{"series": "Ions by the loss of Br from NBrX, in the gas", "what_changes": "the ligand X", "about": "These values are gathered from the members' own records, and the series may have further members that aren't given here. A pair of members is compared in the methods that have both. The methods disagree on it if two put it in opposite orders, each by more than any stated margin, and it's otherwise too close to tell if one is within that margin. Signs are counted likewise. A percentage is null where the mean size is within the margin. Agreement between methods doesn't show that they're right.", "quantities": [{"quantity": "the threshold at 0 K of dissociative attachment, with the electron on what is lost, in eV", "methods_and_checks": ["A threshold is the least energy that an electron has to bring for the parts at rest, with no barrier or resonance calculated, and a negative one means that the step gives out energy. Single points in PySCF, in a triple-zeta basis with diffuse functions (quadruple zeta for CCSD(T)), on ωB97X-D3(BJ) structures, with a shared spin–orbit shift and, unless the value is vertical, zero-point energy. A member may never have been made. Each ion has the lowest form that any start reached. Other isomers weren't searched for, and may lie lower. Thresholds of attachment aren't checked against measurements."], "members": [{"member": "e⁻ + NHBr → NH + Br⁻ (X = H)", "ωB97M-V": -1.14, "PBE0-D3(BJ)": -1.02, "r²SCAN-D4": -1.03, "B2GP-PLYP-D3(BJ)": -1.2, "CCSD(T)": -1.17}, {"member": "e⁻ + NFBr → NF + Br⁻ (X = F)", "ωB97M-V": -1.82, "PBE0-D3(BJ)": -1.73, "r²SCAN-D4": -1.71, "B2GP-PLYP-D3(BJ)": -1.9, "CCSD(T)": -1.85}, {"member": "e⁻ + NClBr → NCl + Br⁻ (X = Cl)", "ωB97M-V": -1.87, "PBE0-D3(BJ)": -1.77, "r²SCAN-D4": -1.81, "B2GP-PLYP-D3(BJ)": -1.87, "CCSD(T)": -1.86}, {"member": "e⁻ + NBr2 → NBr + Br⁻ (X = Br)", "ωB97M-V": -1.74, "PBE0-D3(BJ)": -1.65, "r²SCAN-D4": -1.69, "B2GP-PLYP-D3(BJ)": -1.72, "CCSD(T)": -1.74}], "agreement": {"margin": 0.05, "all methods": {"on_each_member's_sign": {"agree": 4, "disagree": 0}, "on_each_pair's_order": {"agree": 4, "disagree": 0, "too_close_to_tell": 2}}, "PBE0-D3(BJ) against ωB97M-V": {"on_each_member's_sign": {"agree": 4, "disagree": 0}, "on_each_pair's_order": {"agree": 5, "disagree": 0, "too_close_to_tell": 1}, "mean_difference": 0.1, "mean_absolute_difference_as_percent_of_the_mean_size": 6.1, "mean_absolute_difference_in_changes_between_members_as_percent_of_their_mean_size": 4.4}, "r²SCAN-D4 against ωB97M-V": {"on_each_member's_sign": {"agree": 4, "disagree": 0}, "on_each_pair's_order": {"agree": 4, "disagree": 0, "too_close_to_tell": 2}, "mean_difference": 0.0825, "mean_absolute_difference_as_percent_of_the_mean_size": 5.0, "mean_absolute_difference_in_changes_between_members_as_percent_of_their_mean_size": 10.1}, "B2GP-PLYP-D3(BJ) against ωB97M-V": {"on_each_member's_sign": {"agree": 4, "disagree": 0}, "on_each_pair's_order": {"agree": 5, "disagree": 0, "too_close_to_tell": 1}, "mean_difference": -0.03, "mean_absolute_difference_as_percent_of_the_mean_size": 2.4, "mean_absolute_difference_in_changes_between_members_as_percent_of_their_mean_size": 15.9}, "CCSD(T) against ωB97M-V": {"on_each_member's_sign": {"agree": 4, "disagree": 0}, "on_each_pair's_order": {"agree": 5, "disagree": 0, "too_close_to_tell": 1}, "mean_difference": -0.0125, "mean_absolute_difference_as_percent_of_the_mean_size": 1.1, "mean_absolute_difference_in_changes_between_members_as_percent_of_their_mean_size": 6.6}}}, {"quantity": "the threshold at 0 K of dissociative ionisation, in eV", "methods_and_checks": ["A threshold is the least energy that an electron has to bring for the parts at rest, with no barrier or resonance calculated, and a negative one means that the step gives out energy. Single points in PySCF, in a triple-zeta basis with diffuse functions (quadruple zeta for CCSD(T)), on ωB97X-D3(BJ) structures, with a shared spin–orbit shift and, unless the value is vertical, zero-point energy. A member may never have been made. Each ion has the lowest form that any start reached. Other isomers weren't searched for, and may lie lower. The check that follows covers only the members that are marked as within it. On 16 measured thresholds of dissociative ionisation (of halomethanes, three hydrides and three carbonyls), ωB97M-V is off by a mean of 0.25 eV (2.1%), which passes the limit of 3% that was set beforehand, as do its trends."], "members": [{"member": "e⁻ + NHBr → NH⁺ + Br + 2 e⁻ (X = H)", "note": "The methods disagree on the spin of NH⁺: the quartet is lower in PBE0-D3(BJ) and r²SCAN-D4, by up to 0.21 eV. The relaxed NH⁺ is taken as the doublet in every method. In the reference determinant of CCSD(T), NH⁺ is a mixture of spins (⟨S²⟩ is 1.07, against 0.75 for a pure doublet), which makes CCSD(T) less sure.", "ωB97M-V": 15.53, "PBE0-D3(BJ)": 15.94, "r²SCAN-D4": 15.93, "B2GP-PLYP-D3(BJ)": 15.55, "CCSD(T)": 15.58}, {"member": "e⁻ + NFBr → NF⁺ + Br + 2 e⁻ (X = F)", "ωB97M-V": 13.61, "PBE0-D3(BJ)": 13.92, "r²SCAN-D4": 14.08, "B2GP-PLYP-D3(BJ)": 13.64, "CCSD(T)": 13.61}, {"member": "e⁻ + NClBr → NCl⁺ + Br + 2 e⁻ (X = Cl)", "ωB97M-V": 12.18, "PBE0-D3(BJ)": 12.49, "r²SCAN-D4": 12.55, "B2GP-PLYP-D3(BJ)": 12.22, "CCSD(T)": 12.17}, {"member": "e⁻ + NBr2 → NBr⁺ + Br + 2 e⁻ (X = Br)", "note": "In the reference determinant of B2GP-PLYP-D3(BJ), NBr⁺ is a mixture of spins (⟨S²⟩ is 1.01, against 0.75 for a pure doublet), which makes B2GP-PLYP-D3(BJ) less sure.", "ωB97M-V": 11.96, "PBE0-D3(BJ)": 12.23, "r²SCAN-D4": 12.26, "B2GP-PLYP-D3(BJ)": 12.12, "CCSD(T)": 11.87}], "agreement": {"margin": 0.05, "all methods": {"on_each_member's_sign": {"agree": 4, "disagree": 0}, "on_each_pair's_order": {"agree": 6, "disagree": 0}}, "PBE0-D3(BJ) against ωB97M-V": {"on_each_member's_sign": {"agree": 4, "disagree": 0}, "on_each_pair's_order": {"agree": 6, "disagree": 0}, "mean_difference": 0.325, "mean_absolute_difference_as_percent_of_the_mean_size": 2.4, "mean_absolute_difference_in_changes_between_members_as_percent_of_their_mean_size": 3.5}, "r²SCAN-D4 against ωB97M-V": {"on_each_member's_sign": {"agree": 4, "disagree": 0}, "on_each_pair's_order": {"agree": 6, "disagree": 0}, "mean_difference": 0.385, "mean_absolute_difference_as_percent_of_the_mean_size": 2.9, "mean_absolute_difference_in_changes_between_members_as_percent_of_their_mean_size": 4.4}, "B2GP-PLYP-D3(BJ) against ωB97M-V": {"on_each_member's_sign": {"agree": 4, "disagree": 0}, "on_each_pair's_order": {"agree": 6, "disagree": 0}, "mean_difference": 0.0625, "mean_absolute_difference_as_percent_of_the_mean_size": 0.5, "mean_absolute_difference_in_changes_between_members_as_percent_of_their_mean_size": 3.5}, "CCSD(T) against ωB97M-V": {"on_each_member's_sign": {"agree": 4, "disagree": 0}, "on_each_pair's_order": {"agree": 6, "disagree": 0}, "mean_difference": -0.0125, "mean_absolute_difference_as_percent_of_the_mean_size": 0.3, "mean_absolute_difference_in_changes_between_members_as_percent_of_their_mean_size": 3.5}}}, {"quantity": "the threshold at 0 K of dissociative attachment, with the electron on what remains, in eV", "methods_and_checks": ["A threshold is the least energy that an electron has to bring for the parts at rest, with no barrier or resonance calculated, and a negative one means that the step gives out energy. Single points in PySCF, in a triple-zeta basis with diffuse functions (quadruple zeta for CCSD(T)), on ωB97X-D3(BJ) structures, with a shared spin–orbit shift and, unless the value is vertical, zero-point energy. A member may never have been made. Each ion has the lowest form that any start reached. Other isomers weren't searched for, and may lie lower. Thresholds of attachment aren't checked against measurements."], "members": [{"member": "e⁻ + NHBr → NH⁻ + Br (X = H)", "ωB97M-V": 1.78, "PBE0-D3(BJ)": 2.01, "r²SCAN-D4": 1.99, "B2GP-PLYP-D3(BJ)": 1.79, "CCSD(T)": 1.78}, {"member": "e⁻ + NFBr → NF⁻ + Br (X = F)", "ωB97M-V": 1.16, "PBE0-D3(BJ)": 1.45, "r²SCAN-D4": 1.53, "B2GP-PLYP-D3(BJ)": 1.18, "CCSD(T)": 1.21}, {"member": "e⁻ + NClBr → NCl⁻ + Br (X = Cl)", "note": "In ωB97M-V the form found of NCl⁻ lies 0.07 eV above N and Cl⁻, so it's at best metastable, and a loose complex of those would be lower.", "ωB97M-V": 0.68, "PBE0-D3(BJ)": 0.91, "r²SCAN-D4": 0.97, "B2GP-PLYP-D3(BJ)": 0.74, "CCSD(T)": 0.74}, {"member": "e⁻ + NBr2 → NBr⁻ (as loosely held pieces) + Br (X = Br)", "note": "NBr⁻ has 1 stretched or broken N–Br bond (2.95 Å). Without the long bond, its pieces are N (Hirshfeld charge -0.15) and Br (Hirshfeld charge -0.85). So this value isn't comparable with an intact ion's.", "ωB97M-V": 0.24, "PBE0-D3(BJ)": 0.53, "r²SCAN-D4": 0.49, "B2GP-PLYP-D3(BJ)": 0.23, "CCSD(T)": 0.2}], "agreement": {"margin": 0.05, "all methods": {"on_each_member's_sign": {"agree": 4, "disagree": 0}, "on_each_pair's_order": {"agree": 6, "disagree": 0}}, "PBE0-D3(BJ) against ωB97M-V": {"on_each_member's_sign": {"agree": 4, "disagree": 0}, "on_each_pair's_order": {"agree": 6, "disagree": 0}, "mean_difference": 0.26, "mean_absolute_difference_as_percent_of_the_mean_size": 26.9, "mean_absolute_difference_in_changes_between_members_as_percent_of_their_mean_size": 4.7}, "r²SCAN-D4 against ωB97M-V": {"on_each_member's_sign": {"agree": 4, "disagree": 0}, "on_each_pair's_order": {"agree": 6, "disagree": 0}, "mean_difference": 0.28, "mean_absolute_difference_as_percent_of_the_mean_size": 29.0, "mean_absolute_difference_in_changes_between_members_as_percent_of_their_mean_size": 10.2}, "B2GP-PLYP-D3(BJ) against ωB97M-V": {"on_each_member's_sign": {"agree": 4, "disagree": 0}, "on_each_pair's_order": {"agree": 6, "disagree": 0}, "mean_difference": 0.02, "mean_absolute_difference_as_percent_of_the_mean_size": 2.6, "mean_absolute_difference_in_changes_between_members_as_percent_of_their_mean_size": 4.3}, "CCSD(T) against ωB97M-V": {"on_each_member's_sign": {"agree": 4, "disagree": 0}, "on_each_pair's_order": {"agree": 6, "disagree": 0}, "mean_difference": 0.0175, "mean_absolute_difference_as_percent_of_the_mean_size": 3.9, "mean_absolute_difference_in_changes_between_members_as_percent_of_their_mean_size": 6.9}}}]}